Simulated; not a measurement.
{"formula": "Li5CeTe4", "space_group": "Immm", "property": "relaxed structure and formation energy", "method": {"name": "r²SCAN+rVV10", "program": "dft", "known_error": "On compounds with a large volume per atom in our tests, it missed measured formation enthalpies by 0.06 eV per atom and volumes by 1.7% on average."}, "notes": ["A learned potential took the relaxation's first steps, and DFT finished it. No distortion of lower symmetry was looked for, except any that an order of spins or orbitals brings, so the crystal may be unstable against one.", "The values with spin–orbit coupling rest on a further run, with no atom moved and the spins started along c. All the others leave it out.", "The hull is built from a list of measured and predicted phases of these elements, in the same method. Most of those were relaxed by a learned potential and then loosely by DFT, which in a few left the potential's cell as it was.", "A label such as Li1 counts that element's sites, in the structure's order.", "The formation energy is relative to bcc Li, fcc Ce and trigonal Te.", "Our list of phases has no other structure of this formula, so none was compared.", "r²SCAN leaves the 4f electron of trivalent Ce at the Fermi level, which can make an insulator a metal. A partly filled 4f shell has several states in r²SCAN, and a calculation can end in one that is up to 0.1 eV per atom above the lowest.", "Its gap is called direct or indirect in the zone of the magnetic cell, which is twice as large as the crystal's primitive cell and folds its bands.", "r²SCAN+rVV10 can choose the wrong magnetic order, or give one to a crystal that really has none.", "The moment on Ce is the spin alone, without the orbital moment, which opposes the spin and is usually larger."], "caution": "Some of these results are doubtful; see the notes after them.", "values": {"formation_energy_eV_per_atom": -1.27, "energy_above_hull_meV_per_atom": 49, "cohesive_energy_eV_per_atom": 3.52, "band_gap_eV": 1.04, "gap_is_direct": true, "least_direct_gap_eV": 1.04, "density_g_per_cm3": 4.16, "volume_Å3_per_atom": 27.34, "magnetic_order": "antiferromagnetic", "kind_of_order_is_decided_in_this_method": true, "net_moment_μB_per_formula_unit": 0.0, "formation_energy_with_spin_orbit_eV_per_atom": -1.262, "band_gap_with_spin_orbit_eV": 0.99, "dimensions_of_bonding": 3, "is_polar": false, "nearest_neighbours_Å": {"Li–Te": 2.77, "Ce–Te": 3.15}, "neighbours": {"Li1": "4 Te at 2.93 Å [LiTe₄ square, angles 80 to 100°]", "Li2": "4 Te (1 at 2.77, 2 at 2.83 and 1 at 2.86 Å) [LiTe₄ tetrahedron, angles 105 to 113°]", "Ce": "6 Te (4 at 3.15 and 2 at 3.26 Å) [CeTe₆ octahedron]", "Te1": "4 Li (2 at 2.77 and 2 at 2.93 Å) and 2 Ce at 3.15 Å", "Te2": "6 Li (4 at 2.83 and 2 at 2.86 Å) and 1 Ce at 3.26 Å"}, "shortest_distances_of_other_pairs_Å": {"Li–Li": 3.13, "Li–Ce": 3.88}, "lowest_mixture_of_other_formulas": [{"formula": "Li2Te", "space_group": "Fm-3m", "share_of_atoms": 0.75, "formation_energy_eV_per_atom": -1.178, "structure_is_from": "the Materials Project"}, {"formula": "Ce2Te3", "space_group": "Pnma", "share_of_atoms": 0.25, "formation_energy_eV_per_atom": -1.74, "structure_is_from": "the Materials Project"}], "energy_above_that_mixture_meV_per_atom": 49}, "structure": {"cell": {"a": 4.484, "b": 8.185, "c": 14.897}, "sites": [["Li", "2a", 0, 0, 0], ["Li", "8l", 0, 0.2007, 0.3181], ["Ce", "2d", 0.5, 0, 0.5], ["Te", "4h", 0, 0.2698, 0.5], ["Te", "4j", 0.5, 0, 0.2809]], "relaxed_in": "r²SCAN+rVV10", "before_relaxation": {"source": "a calculated one from the Alexandria database", "space_group": "Immm", "cell": {"a": 4.503, "b": 8.187, "c": 15.055}, "sites": [["Li", "2a", 0, 0, 0], ["Li", "8l", 0, 0.2005, 0.3189], ["Ce", "2d", 0.5, 0, 0.5], ["Te", "4h", 0, 0.2699, 0.5], ["Te", "4j", 0.5, 0, 0.2824]]}}, "notes_on_the_results": {"notes": ["Through its 4 Te, Li1 shares edges with 2 Li and 2 Ce, and corners with 8 Li (Li–Te–Li 98°) and 4 Ce. Through its 4 Te, Li2 shares edges with 3 Li and 2 Ce, and corners with 12 Li (Li–Te–Li 98 to 157°) and 1 Ce. Through its 6 Te, Ce shares edges with 10 Li and 2 Ce, and corners with 8 Li.", "Beside the open 4f shell of trivalent Ce, the gap in r²SCAN+rVV10 usually opens at the 4f levels, and one of this size was typically a third of HSE06's in our tests."]}, "run_times": {"relaxation_and_ground_state": ["The learned potential PET-MAD, first guess at the structure, which DFT may not use (10 atoms): 14 s on 4 vCPUs (Intel Xeon).", "r²SCAN+rVV10 single point, 6 runs (10 atoms): from 31 s (48 k-points, light settings) to 68 s (60 k-points, spin-polarised, light settings) on 4 vCPUs (Intel Xeon), summing to 5.2 min.", "r²SCAN+rVV10 single point, 7 runs (spin-polarised): from 22 s (20 atoms, 40 k-points, light settings) to 1.7 min (20 atoms, 96 k-points) on 16 vCPUs (Intel Xeon), summing to 4.5 min.", "r²SCAN+rVV10 relaxation (10 atoms, 64 k-points, spin-polarised, 5 steps): 84 s on 16 vCPUs (Intel Xeon).", "r²SCAN+rVV10 single point with band energies, 3 runs (20 atoms, spin-polarised): from 78 s (16 k-points, bands at 11 k-points) to 2.7 min (96 k-points, bands at 36 k-points) on 16 vCPUs (Intel Xeon), summing to 6.3 min.", "r²SCAN+rVV10+SOC single point with band energies (20 atoms, 16 k-points, bands at 11 k-points): 3.3 min on 16 vCPUs (Intel Xeon).", "Together these used 4.5 vCPU-hours."]}}